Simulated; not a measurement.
{"material": "Hf0.5Zr0.5O2 with Y on 6.25% of the cation sites and compensating vacancies on 1.56% of the O sites, as a (111) film at -3% biaxial strain", "series": ["Hf0.5Zr0.5O2 with 2 X on cation sites and 1 anion vacancy, in a cell of 32 formula units, as a (111) film at -3% strain: the element X changes", "Hf0.5Zr0.5O2 with 2 Y on cation sites and 1 anion vacancy, in a cell of 32 formula units, as a (111) film: the strain changes", "Fluorite oxides with 2 Y on cation sites and 1 anion vacancy, in a cell of 32 formula units, as a (111) film at -3% strain: the host changes"], "method": "Plane-wave PAW DFT in our DFT code, with static nuclei, in a neutral periodic cell of 32 formula units, Hf15Zr15Y2O63. Structures were searched with the learned potential PET-MAD, which also proposed the steps, and relaxed on r²SCAN+rVV10's forces at the k-point (¼, ¼, ¼). Values in r²SCAN, PBEsol and LDA are each relaxed again in that functional, on its own lattice, and HSE06's are single points on the r²SCAN+rVV10 structures. Energies, gaps and charges are taken on four k-points that include Γ, after a search for lower electronic states, which also tries spin in the main method, and in the others if the gap is narrow. A gap is between the last filled and the first empty level there, a defect's included. The smooth cutoff is centred at 570 eV, or 510 eV in HSE06. The film is a bulk cell with no surfaces, whose plane is held at this strain from the same composition's stress-free polar phase (positive is tensile). It can stretch and shear out of that plane. The polar phase's long axis is a, its polar and spacer layers alternate along b, and its polar axis is c. Space groups are those of the pure oxides. The starting state was tested for a plateau by relaxing its atoms further, towards 0.001 eV/Å, and then its cell if they moved, and any fall of over 0.5 meV per formula unit was kept. The reversed states and any minimum on a route weren't tested so. The cations are in one fixed quasi-random arrangement. Coordinations are Hoppe's effective ones, with their weighted bond lengths. The dopants' and vacancies' sites aren't searched again in the reversed state, so it can differ in energy. Uniform reversal is a climbing elastic band on which the rows of anions along c are held in step, as is the ions' net shift along a and b. The atoms are otherwise free. A barrier is its top over the starting state. That top wasn't tested for a second unstable direction, so a lower way may lie beside it. The polarisation is half the charge that a reversal moves along c, by Berry phases. Those phases, and the images' and the reversed state's energies, are at (¼, ¼, ¼). The steepest slope is the field along c at which the band's own path would run downhill throughout. Nothing is relaxed in a field, so it only estimates the intrinsic coercive field. Real films switch by nuclei and moving walls, at lower fields. The free path holds no atoms, and its barrier depends on the cell's size. It was searched with PET-MAD, on which its way between the saddles rests. The other methods have only the saddle that is highest in the main one.", "known_errors": ["The checks against measurements give mean differences, for r²SCAN+rVV10 unless another method is named. Our marks were set beforehand. A value's is in brackets, and changes between compositions or stresses have to be within 50% of their size, with 80% going the right way.", "The polarisation by the tetragonal route, against spontaneous ones inferred from Y-doped HfO2 films: 12% off on 3 values (mark 20%). This met our marks.", "That polarisation, against √3 times the remanent one of (111) HfO2 films with Ce, Y or Zr: 2.1 times as large on 5 values (mark 20%); the changes are 46% off; 2 of 2 go the right way. This missed our marks. A remanent value counts only the part of a film that is polar and switches.", "The steepest slope of a uniform reversal's energy against its polarisation, on the route where it's least, against the coercive fields along c of (111) HfO2 films with Ce, Y or Zr: 7.7 times as large on 5 values (mark 50%). This missed our marks. Films switch by nuclei and moving walls.", "Barriers have no measured values. Other dopants weren't checked, nor the effects of vacancies or strain.", "VASP's r²SCAN+rVV10 differs by 4% on 22 barriers (of 74 meV per formula unit on average).", "In undoped crystals, on 24 barriers (of 106 meV per formula unit on average), the differences from the RPA are 5% for r²SCAN+rVV10, 7% for r²SCAN, 5% for PBEsol, 9% for LDA and 12% for HSE06.", "The free path is searched twice, the second time harder, and the lower sound one is kept. ", "Our DFT code warns that the Berry phases' mesh is coarse, but 2×2×4 k-points changed 15 polarisations by 0.3% at most.", "Another quasi-random arrangement of the dopants changed 48 uniform barriers by 11% on average, and 37 meV per formula unit at most."], "doubts": ["Some of these results are doubtful; see the notes after them."], "starting_state": {"r²SCAN+rVV10": {"a_b_c_A": [5.187, 5.01, 5.06], "angles_deg": [87.4, 87.7, 87.9], "volume_per_cation_site_A3": 32.8, "by_element": {"Y": {"coordination": 6.4, "bond_A": 2.235, "bader_charge_e": 2.23}, "Hf": {"coordination": 6.7, "bond_A": 2.109, "bader_charge_e": 2.72}, "Zr": {"coordination": 6.6, "bond_A": 2.12, "bader_charge_e": 2.68}, "O": {"coordination": 3.4, "bond_A": 2.118, "bader_charge_e": -1.36}}, "mean_anion_shifts_from_fluorite_A": {"tetragonal_along_a": 0.33, "polar_along_c": 0.275, "antipolar_along_c": 0.267}, "mean_stress_in_the_plane_GPa": -12.5}, "gap_eV": {"r²SCAN+rVV10": 3.77, "HSE06": 4.87}}, "uniform_reversal": {"by the tetragonal structure": {"motion": "The threefold oxygens go back through their fluorite sites, and the same layers end polar.", "barrier_meV_per_formula_unit": {"r²SCAN+rVV10": 35.1, "r²SCAN": 33.2, "PBEsol": 31.5, "LDA": 30.4, "HSE06": 27.9}, "polarisation_uC_per_cm2": {"r²SCAN+rVV10": 52.3, "r²SCAN": 50.5, "PBEsol": 52.3, "LDA": 53.7}, "steepest_slope_as_a_field_there_and_back_MV_per_cm": {"r²SCAN+rVV10": [8.1, 8.8], "r²SCAN": [7.0, 4.8], "PBEsol": [7.4, 6.8], "LDA": [9.2, 11.1]}, "reversed_state's_energy_meV_per_formula_unit": {"r²SCAN+rVV10": 20.6, "r²SCAN": 21.1, "PBEsol": 18.8, "LDA": 18.3}, "r²SCAN+rVV10": {"band": "It began as a straight one by the undistorted tetragonal structure, since a band by way of the relaxed tetragonal minimum was higher.", "note": "A structure on the way lies below both polar states, so they're only metastable against it.", "polarisation_normal_to_the_film_uC_per_cm2": 31.5, "anions'_mean_travel_against_the_cations_A": 0.552, "effective_charge_of_an_anion_over_that_travel_e": -1.97, "images": {"charge_switched_uC_per_cm2": [0.0, 5.6, 11.6, 18.1, 25.0, 31.9, 38.1, 42.7, 45.6, 46.1, 47.1, 53.2, 61.5, 70.1, 78.2, 85.6, 92.2, 98.5, 104.6], "energy_meV_per_formula_unit": [0.0, 3.4, 9.8, 13.9, 13.3, 7.4, -3.2, -9.8, -8.1, -4.1, -4.3, -1.7, 8.9, 23.0, 32.2, 35.1, 31.2, 24.2, 20.6], "largest_force_left_eV_per_A": 0.08}}, "top": {"r²SCAN+rVV10": {"a_b_c_A": [5.211, 5.039, 5.057], "angles_deg": [87.2, 87.5, 87.3], "volume_per_cation_site_A3": 33.09, "by_element": {"Y": {"coordination": 6.3, "bond_A": 2.223, "bader_charge_e": 2.23}, "Hf": {"coordination": 6.4, "bond_A": 2.108, "bader_charge_e": 2.72}, "Zr": {"coordination": 6.5, "bond_A": 2.123, "bader_charge_e": 2.69}, "O": {"coordination": 3.3, "bond_A": 2.121, "bader_charge_e": -1.36}}, "mean_anion_shifts_from_fluorite_A": {"tetragonal_along_a": 0.297, "polar_along_c": -0.172, "antipolar_along_c": -0.149}, "mean_stress_in_the_plane_GPa": -10.6}, "gap_eV": {"r²SCAN+rVV10": 4.1, "HSE06": 5.22}}}, "with the layers changing roles": {"motion": "The spacer layers turn polar as the polar ones turn into spacers. Halfway is the Pbcn structure, or the tetragonal one where the antipolar shift vanishes.", "barrier_meV_per_formula_unit": {"r²SCAN+rVV10": 36.6, "r²SCAN": 34.2, "PBEsol": 34.5, "LDA": 34.2, "HSE06": 30.6}, "polarisation_uC_per_cm2": {"r²SCAN+rVV10": 53.4, "r²SCAN": 51.4, "PBEsol": 53.7, "LDA": 55.6}, "steepest_slope_as_a_field_there_and_back_MV_per_cm": {"r²SCAN+rVV10": [9.0, 5.6], "r²SCAN": [8.4, 4.8], "PBEsol": [8.8, 5.4], "LDA": [10.2, 7.1]}, "reversed_state's_energy_meV_per_formula_unit": {"r²SCAN+rVV10": 20.3, "r²SCAN": 21.0, "PBEsol": 21.3, "LDA": 22.2}, "antipolar_shift_near_halfway_A": {"r²SCAN+rVV10": 0.02, "r²SCAN": 0.02, "PBEsol": 0.01, "LDA": 0.01}, "r²SCAN+rVV10": {"note": "A structure on the way lies below both polar states, so they're only metastable against it.", "polarisation_normal_to_the_film_uC_per_cm2": 32.2, "anions'_mean_travel_against_the_cations_A": 0.563, "effective_charge_of_an_anion_over_that_travel_e": -1.97, "images": {"charge_switched_uC_per_cm2": [0.0, 10.7, 21.6, 31.3, 40.2, 45.9, 49.9, 54.0, 62.1, 73.4, 85.1, 96.8, 106.9], "energy_meV_per_formula_unit": [0.0, 8.7, 13.7, 8.3, -1.3, -5.8, -6.5, -3.3, 8.9, 28.3, 36.7, 29.0, 20.3], "largest_force_left_eV_per_A": 0.05}}, "top": {"r²SCAN+rVV10": {"a_b_c_A": [5.204, 5.038, 5.066], "angles_deg": [87.1, 87.5, 87.4], "volume_per_cation_site_A3": 33.1, "by_element": {"Y": {"coordination": 6.7, "bond_A": 2.25, "bader_charge_e": 2.23}, "Hf": {"coordination": 6.4, "bond_A": 2.104, "bader_charge_e": 2.72}, "Zr": {"coordination": 6.4, "bond_A": 2.119, "bader_charge_e": 2.69}, "O": {"coordination": 3.3, "bond_A": 2.12, "bader_charge_e": -1.36}}, "mean_anion_shifts_from_fluorite_A": {"tetragonal_along_a": 0.294, "polar_along_c": -0.166, "antipolar_along_c": 0.157}, "mean_stress_in_the_plane_GPa": -10.6}, "gap_eV": {"r²SCAN+rVV10": 4.01, "HSE06": 5.1}}}, "across the cation planes": {"motion": "The threefold oxygens go on through a plane of cations, by the Pbcm structure. That moves charge the opposite way to the other two routes.", "barrier_meV_per_formula_unit": {"r²SCAN+rVV10": 122.7, "r²SCAN": 137.4, "PBEsol": 127.8, "LDA": 122.9, "HSE06": 154.1}, "polarisation_uC_per_cm2": {"r²SCAN+rVV10": 65.4, "r²SCAN": 67.3, "PBEsol": 66.2, "LDA": 66.4}, "steepest_slope_as_a_field_there_and_back_MV_per_cm": {"r²SCAN+rVV10": [14.2, 13.4], "r²SCAN": [15.0, 14.6], "PBEsol": [14.5, 14.0], "LDA": [14.5, 13.8]}, "reversed_state's_energy_meV_per_formula_unit": {"r²SCAN+rVV10": 12.0, "r²SCAN": 12.8, "PBEsol": 12.3, "LDA": 12.3}, "r²SCAN+rVV10": {"polarisation_normal_to_the_film_uC_per_cm2": 39.5, "anions'_mean_travel_against_the_cations_A": 0.675, "effective_charge_of_an_anion_over_that_travel_e": -2.02, "images": {"charge_switched_uC_per_cm2": [0.0, 7.1, 16.8, 30.0, 47.0, 67.0, 85.1, 101.2, 114.3, 123.7, 130.9], "energy_meV_per_formula_unit": [0.0, 4.9, 29.2, 65.2, 104.3, 122.9, 107.0, 69.6, 35.1, 16.8, 12.0], "largest_force_left_eV_per_A": 0.07}}, "top": {"r²SCAN+rVV10": {"a_b_c_A": [5.219, 4.973, 4.966], "angles_deg": [88.9, 88.4, 87.9], "volume_per_cation_site_A3": 32.18, "by_element": {"Y": {"coordination": 6.2, "bond_A": 2.254, "bader_charge_e": 2.22}, "Hf": {"coordination": 6.2, "bond_A": 2.097, "bader_charge_e": 2.71}, "Zr": {"coordination": 6.1, "bond_A": 2.111, "bader_charge_e": 2.67}, "O": {"coordination": 3.1, "bond_A": 2.099, "bader_charge_e": -1.35}}, "mean_anion_shifts_from_fluorite_A": {"tetragonal_along_a": 0.365, "polar_along_c": 0.611, "antipolar_along_c": 0.613}, "mean_stress_in_the_plane_GPa": -9.9}, "gap_eV": {"r²SCAN+rVV10": 3.69, "HSE06": 4.75}}}}, "easiest_uniform_route": {"r²SCAN+rVV10": "by the tetragonal structure or with the layers changing roles (within 2 meV)", "r²SCAN": "by the tetragonal structure or with the layers changing roles (within 2 meV)", "PBEsol": "by the tetragonal structure", "LDA": "by the tetragonal structure", "HSE06": "by the tetragonal structure"}, "lowest_free_path_found": {"search": "PET-MAD relaxed 14 paths, towards 3 reversed states. The one that was kept, by its r²SCAN+rVV10 top, began as the route by the tetragonal structure, taken as a moving front. It has 1 high summit in PET-MAD, of which r²SCAN+rVV10 refined 1.", "barrier_meV_per_formula_unit": {"r²SCAN+rVV10": 24.2}, "PET-MAD": {"deepest_well_on_the_way_under_both_polar_states_meV_per_formula_unit": 70}, "r²SCAN+rVV10": {"barrier_eV_per_cell": 0.77, "barrier_over_the_lowest_uniform_one": 0.69, "rows_of_oxygen_at_the_top": {"under a fifth of the way": 1, "on their way": 1, "over four fifths of the way": 6}}, "top": {"r²SCAN+rVV10": {"a_b_c_A": [5.177, 5.052, 5.075], "angles_deg": [86.8, 87.7, 87.6], "volume_per_cation_site_A3": 33.08, "by_element": {"Y": {"coordination": 6.3, "bond_A": 2.233, "bader_charge_e": 2.23}, "Hf": {"coordination": 6.6, "bond_A": 2.114, "bader_charge_e": 2.72}, "Zr": {"coordination": 6.6, "bond_A": 2.126, "bader_charge_e": 2.69}, "O": {"coordination": 3.4, "bond_A": 2.127, "bader_charge_e": -1.36}}, "mean_anion_shifts_from_fluorite_A": {"tetragonal_along_a": 0.281, "polar_along_c": -0.187, "antipolar_along_c": -0.151}, "mean_stress_in_the_plane_GPa": -9.7}, "gap_eV": {"r²SCAN+rVV10": 4.38, "HSE06": 5.5}}}, "changes": {"from": "Hf0.5Zr0.5O2 with Y on 6.25% of the cation sites and compensating vacancies on 1.56% of the O sites, as a (111) film at 0% biaxial strain", "the barrier to uniform reversal by the tetragonal structure, in meV per formula unit": {"r²SCAN+rVV10": -13.4, "r²SCAN": -15.1, "PBEsol": -14.4, "LDA": -12.0, "HSE06": -19.0, "methods_agree_on_the_sign": "yes"}, "the barrier to uniform reversal with the layers changing roles, in meV per formula unit": {"r²SCAN+rVV10": -11.5, "r²SCAN": -13.2, "PBEsol": -11.2, "LDA": -8.3, "HSE06": -15.2, "methods_agree_on_the_sign": "yes"}, "the barrier to uniform reversal across the cation planes, in meV per formula unit": {"r²SCAN+rVV10": -25.9, "r²SCAN": -21.8, "PBEsol": -22.2, "LDA": -26.6, "HSE06": -22.3, "methods_agree_on_the_sign": "yes"}, "the barrier on the lowest free path found, in meV per formula unit": {"r²SCAN+rVV10": -17.7, "note": "The two paths lead to different reversed states, by different routes, which the methods can rank differently."}, "the polarisation that reverses by the tetragonal structure, in μC/cm²": {"r²SCAN+rVV10": 3.5, "r²SCAN": 3.4, "PBEsol": 2.9, "LDA": 2.4, "methods_agree_on_the_sign": "yes"}, "the polarisation that reverses across the cation planes, in μC/cm²": {"r²SCAN+rVV10": -1.1, "r²SCAN": -0.4, "PBEsol": -0.2, "LDA": 0.0, "methods_agree_on_the_sign": "too close to tell"}}, "r²SCAN+rVV10_structure_at_the_top_by_the_tetragonal_structure": {"cell_A": [[10.416, 0.266, 0.232], [0.207, 10.073, 0.232], [0.207, 0.266, 10.108]], "fractional_positions": {"Y": "0.9864 0.0071 0.0259; 0.2574 0.5056 0.2854", "Hf": "0.9833 0.0095 0.5321; 0.0067 0.2508 0.7779; 0.9844 0.5084 0.5295; 0.0131 0.7434 0.2788; 0.2403 0.2477 0.5347; 0.2375 0.7434 0.5303; 0.5109 0.2357 0.2846; 0.4966 0.2475 0.7744; 0.5111 0.5138 0.0123; 0.4879 0.5041 0.5242; 0.5112 0.7360 0.2792; 0.7611 0.0225 0.7843; 0.7331 0.2524 0.0374; 0.7408 0.2517 0.5351; 0.7391 0.7573 0.0320", "Zr": "0.0145 0.2416 0.2803; 0.9914 0.5102 0.0320; 0.0112 0.7455 0.7804; 0.2611 0.0069 0.2806; 0.2595 0.0044 0.7794; 0.2342 0.2355 0.0152; 0.2626 0.5095 0.7873; 0.2433 0.7513 0.0333; 0.4947 0.0049 0.0204; 0.4841 0.0040 0.5229; 0.5031 0.7472 0.7679; 0.7669 0.0110 0.2854; 0.7661 0.5081 0.2839; 0.7660 0.5203 0.7839; 0.7446 0.7559 0.5267", "O": "0.1377 0.1159 0.1519; 0.1093 0.1004 0.4012; 0.1372 0.1095 0.6495; 0.1178 0.1232 0.8977; 0.1087 0.3663 0.1257; 0.1678 0.3357 0.3734; 0.0801 0.3542 0.6174; 0.1617 0.3559 0.8638; 0.1384 0.6166 0.1479; 0.1099 0.6140 0.4096; 0.1413 0.6078 0.6543; 0.1160 0.6146 0.9040; 0.0884 0.8529 0.1288; 0.1771 0.8448 0.3647; 0.0781 0.8516 0.6155; 0.1635 0.8547 0.8714; 0.3859 0.1596 0.1484; 0.3583 0.1349 0.4032; 0.3898 0.1345 0.6527; 0.3610 0.1283 0.8957; 0.4213 0.3875 0.3793; 0.3352 0.3870 0.6340; 0.4014 0.3816 0.9085; 0.3976 0.6240 0.1465; 0.3665 0.6418 0.4051; 0.3913 0.6317 0.6523; 0.3672 0.6328 0.8997; 0.3288 0.9078 0.1129; 0.4253 0.9001 0.3620; 0.3288 0.8893 0.6203; 0.4150 0.8923 0.8708; 0.6354 0.1090 0.1543; 0.6158 0.1091 0.4084; 0.6351 0.1204 0.6572; 0.6074 0.1405 0.9062; 0.5661 0.3577 0.1301; 0.6728 0.3480 0.3681; 0.5833 0.3609 0.6290; 0.6563 0.3883 0.8911; 0.6464 0.6108 0.1489; 0.6137 0.6063 0.4028; 0.6428 0.6175 0.6512; 0.6176 0.6402 0.9004; 0.5709 0.8462 0.1170; 0.6701 0.8463 0.3577; 0.5802 0.8554 0.6143; 0.6591 0.8844 0.8828; 0.8807 0.1511 0.1565; 0.8623 0.1415 0.4055; 0.8906 0.1477 0.6515; 0.8521 0.1578 0.8970; 0.8325 0.4017 0.1177; 0.9247 0.3999 0.3720; 0.8269 0.4028 0.6230; 0.9231 0.4091 0.8678; 0.8932 0.6436 0.1525; 0.8606 0.6376 0.4010; 0.8932 0.6472 0.6498; 0.8620 0.6489 0.9027; 0.8220 0.8992 0.1237; 0.9212 0.8957 0.3756; 0.8170 0.9135 0.6139; 0.9152 0.9055 0.8529"}}, "notes_on_the_results": {"doubts": ["In PET-MAD the free path passes through a structure 70 meV per formula unit below both polar states. The barrier that is given counts from the start, and the climb out of that structure is larger.", "The structure found as the free path's top lies no higher than an end of its path in HSE06 (18.9 meV per formula unit), so it's no top there, and isn't given as a barrier.", "r²SCAN+rVV10 found no saddle near the free path's top, which was only relaxed across PET-MAD's path, and wasn't relaxed in other functionals.", "The free path's top lies at 0.75 eV a cell in PET-MAD and 0.77 in r²SCAN+rVV10, where an atom has moved 0.85 Å from the path. So the search is a poor guide here, and it wasn't tested that this saddle still joins the two states."]}, "run_times": ["tighter r²SCAN+rVV10 relaxations of the phases in our DFT code, 5 runs (95 atoms): 59 to 93 s each on 8 vCPUs (AMD EPYC, Intel Xeon).", "one route's r²SCAN+rVV10 relaxations and elastic bands in our DFT code, with starts and steps from PET-MAD, 4 runs (95 atoms): 1,107 to 1,533 s each on 8 vCPUs (AMD EPYC, Intel Xeon).", "a search for paths with PET-MAD, and its r²SCAN+rVV10 saddles in our DFT code, 2 runs (95 atoms): 1,252 to 2,540 s each on 16 vCPUs (AMD EPYC).", "r²SCAN+rVV10 single points in our DFT code, with a search for lower electronic states and Bader charges (95 atoms): 1,476 s on 8 vCPUs (AMD EPYC).", "the phases, bands and saddle relaxed again in r²SCAN, in our DFT code, with steps from PET-MAD (95 atoms): 2,125 s on 8 vCPUs (Intel Xeon).", "tighter r²SCAN relaxations of the phases in our DFT code (95 atoms): 254 s on 8 vCPUs (Intel Xeon).", "r²SCAN single points in our DFT code, with a search for lower electronic states (95 atoms): 616 s on 8 vCPUs (Intel Xeon).", "the phases, bands and saddle relaxed again in PBEsol, in our DFT code, with steps from PET-MAD (95 atoms): 1,618 s on 8 vCPUs (AMD EPYC).", "tighter PBEsol relaxations of the phases in our DFT code (95 atoms): 132 s on 8 vCPUs (AMD EPYC).", "PBEsol single points in our DFT code, with a search for lower electronic states (95 atoms): 155 s on 8 vCPUs (AMD EPYC).", "the phases, bands and saddle relaxed again in LDA, in our DFT code, with steps from PET-MAD (95 atoms): 2,015 s on 8 vCPUs (Intel Xeon).", "tighter LDA relaxations of the phases in our DFT code (95 atoms): 325 s on 8 vCPUs (Intel Xeon).", "LDA single points in our DFT code, with a search for lower electronic states (95 atoms): 208 s on 8 vCPUs (Intel Xeon).", "HSE06 single points in our DFT code, with a search for lower electronic states (95 atoms): 1,798 s on 16 vCPUs (AMD EPYC).", "r²SCAN+rVV10 single points in our DFT code, with a search for lower electronic states and Berry phases (95 atoms): 2,590 s on 8 vCPUs (AMD EPYC).", "r²SCAN single points in our DFT code, with a search for lower electronic states and Berry phases (95 atoms): 2,142 s on 8 vCPUs (AMD EPYC).", "PBEsol single points in our DFT code, with a search for lower electronic states and Berry phases (95 atoms): 709 s on 8 vCPUs (Intel Xeon).", "LDA single points in our DFT code, with a search for lower electronic states and Berry phases (95 atoms): 681 s on 8 vCPUs (Intel Xeon).", "HSE06 single points in our DFT code, with a search for lower electronic states (95 atoms): 13 s on one H100."]}